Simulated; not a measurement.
{"material": "amorphous B₆₀Si₄₀ oxide", "family": "silicate glasses and oxynitrides", "design": {"base": "B", "second": "Si", "second_percent": 40, "third": null, "third_percent": 0, "fourth": null, "fourth_percent": 0, "nitrogen": 0}, "nominal_atomic_percent": {"B": 22.22, "O": 62.96, "Si": 14.81}, "method": "One cell of this glass, which learned potentials quenched from the melt and DFT then relaxed. One cell's values scatter about the glass's. Springs kept the hot anions from pairing. So fast a quench leaves more disorder than a real glass has, and the composition may really crystallise or unmix. VASP then calculated the cells in r²SCAN+rVV10 at one k-point, without spin. A cell counts as relaxed if no force is over 0.15 eV/Å. A learned potential proposes how the ions follow a strain or a field, and directions in which it slides are pinned. That can leave one cell's modulus a fifth too high. The moduli are Voigt's averages, an upper bound. Neighbours are counted within 1.32 times the cation's usual distance to its three nearest anions, and their means are over the cations. The mean bond length averages each kind of bond's median. The formation energy is from the elements' crystals and molecules, whose runs had their own cutoff and k-meshes, with no correction. The electrons' responses are plain r²SCAN's. The spectrum is of independent electrons on a finer mesh, with the empty bands raised by HSE06's shift. Tauc's line is fitted where α is 30,000 to 200,000 per cm, and no gap is given where it ends well below the cells' lowest transitions. The index is at 633 nm, from ε∞ in a finite field, with that spectrum's dispersion.", "check_against_measurements": {"summary": "Against measurements on dense films and bulk glasses of oxides and oxynitrides, this method's mean error, and its root-mean-square error in a change, were: density 1% low and 5% (45 cases); Young's modulus 18% low and 21% (29 cases); index 1% high and 3% (34 cases); dielectric constant κ 3% low and 37% (76 cases); Tauc gap 13% low and 23% (31 cases, and 1 with no value). Over amorphous materials of all sorts, they were 1% high and 2% for 50 bond lengths, and 1% high and 13% for 53 coordination numbers. No formation energy or thermal conductivity was compared.", "properties": {"density": {"bar": "met", "least_change_taken_as_resolved": "12%"}, "Young's modulus": {"bar": "missed, with an error in a change of 21% (23% among films), against a bar of 11% and 64% for predicting no change", "least_change_taken_as_resolved": "26%"}, "refractive index": {"bar": "missed, with an error in a change of 4.1% among films, against a bar of 3.5% and 19% for predicting no change", "least_change_taken_as_resolved": "7%"}, "dielectric constant κ": {"bar": "missed, with an error in a change of 37% (45% among films), against a bar of 15% and 90% for predicting no change", "least_change_taken_as_resolved": "57%"}, "Tauc gap": {"bar": "missed, with an error in a change of 23%, against a bar of 9% and 39% for predicting no change", "least_change_taken_as_resolved": "26%"}, "mean bond length": {"bar": "missed, with an error in a change of 2.7% among films, against a bar of 2% and 22% for predicting no change", "least_change_taken_as_resolved": "4%"}, "mean coordination number": {"bar": "missed, with an error in a change of 13% (15% among films), against a bar of 10% and 69% for predicting no change", "least_change_taken_as_resolved": "17%"}}}, "atoms_in_the_cell": {"B": 22, "O": 63, "Si": 15}, "density_g_per_cm3": 1.924, "youngs_modulus_gpa": 31.647, "mean_coordination": 3.432, "mean_bond_length_angstrom": 1.486, "formation_energy_ev_per_atom": -2.692, "static_dielectric_constant": 3.456, "refractive_index": 1.441, "tauc_gap_ev": 7.513, "bulk_modulus_gpa": 21.03, "shear_modulus_gpa": 12.667, "electronic_dielectric_constant": 2.056, "hse06_gap_between_levels_at_gamma_ev": 6.217, "failures": [], "structure_from_the_learned_potential": {"cubic_cell_side_angstrom": 11.284, "positions_angstrom": {"B": [[5.983, 7.075, 3.591], [3.641, 5.015, 7.908], [10.7, 2.742, 10.71], [7.911, 2.563, 4.115], [2.652, 9.802, 7.398], [11.149, 2.203, 8.346], [0.918, 7.01, 6.656], [9.33, 9.353, 8.559], [7.717, 3.353, 0.644], [3.907, 3.202, 6.338], [3.154, 7.861, 5.939], [8.769, 3.826, 5.849], [4.492, 8.324, 2.107], [5.32, 4.023, 0.18], [9.289, 1.505, 0.79], [5.632, 6.956, 5.9], [3.243, 4.274, 1.569], [7.999, 10.897, 1.685], [4.86, 1.636, 7.746], [6.311, 2.442, 2.236], [1.165, 3.981, 4.574], [4.323, 0.864, 2.124]], "O": [[0.25, 5.964, 7.269], [4.479, 5.705, 8.758], [6.932, 4.882, 8.037], [6.079, 9.871, 7.646], [4.364, 0.095, 1.024], [8.156, 2.152, 0.247], [8.739, 5.151, 6.074], [3.97, 2.755, 5.043], [2.374, 4.693, 8.3], [8.897, 6.566, 8.258], [7.93, 10.138, 2.784], [5.503, 1.469, 2.572], [6.005, 4.357, 10.375], [10.494, 2.096, 0.639], [3.787, 3.685, 2.666], [3.72, 2.249, 7.333], [4.973, 7.16, 2.664], [1.555, 10.564, 7.719], [7.252, 9.684, 5.25], [0.122, 7.876, 5.964], [6.835, 6.793, 9.84], [5.425, 10.011, 10.223], [2.877, 7.515, 4.562], [6.228, 3.279, 1.048], [9.586, 8.759, 4.284], [10.721, 5.443, 1.573], [1.416, 4.007, 5.901], [0.909, 9.218, 3.811], [8.522, 2.894, 6.829], [6.82, 7.024, 6.646], [1.574, 2.858, 3.883], [2.83, 9.277, 6.178], [2.257, 7.049, 6.793], [10.996, 1.914, 9.682], [8.329, 4.511, 0.806], [7.264, 1.686, 4.911], [11.117, 1.209, 7.433], [3.236, 8.811, 2.337], [9.133, 0.381, 1.506], [9.335, 6.486, 10.861], [5.748, 6.298, 4.678], [8.888, 3.41, 4.533], [0.628, 5.015, 3.878], [3.234, 1.146, 2.88], [4.049, 4.331, 0.437], [7.492, 2.729, 2.815], [7.959, 0.275, 7.022], [10.416, 10.16, 8.549], [0.015, 3.499, 7.995], [6.039, 2.087, 7.198], [6.996, 10.978, 0.768], [3.563, 9.637, 8.427], [1.31, 7.082, 2.433], [4.54, 7.566, 6.335], [10.893, 10.429, 5.862], [4.829, 0.67, 8.681], [8.633, 9.129, 7.4], [5.37, 8.978, 1.303], [10.505, 4.087, 10.6], [8.875, 8.735, 9.711], [7.178, 7.762, 3.468], [1.981, 4.744, 1.5], [4.12, 4.498, 6.704]], "Si": [[7.44, 10.022, 6.811], [7.872, 5.93, 7.192], [1.031, 4.573, 7.385], [2.094, 8.183, 3.355], [7.453, 1.706, 6.544], [9.777, 5.14, 0.319], [8.447, 7.166, 9.69], [6.017, 5.513, 9.207], [8.028, 9.047, 3.968], [0.025, 10.88, 7.367], [11.047, 9.078, 4.963], [0.842, 5.564, 2.359], [5.531, 10.341, 0.49], [4.963, 10.333, 8.718], [3.139, 2.572, 3.683]]}}, "structure_relaxed_by_dft": {"cubic_cell_side_angstrom": 11.288, "positions_angstrom": {"B": [[5.977, 7.043, 3.597], [3.668, 5.041, 7.915], [10.639, 2.742, 10.692], [7.917, 2.599, 4.131], [2.655, 9.812, 7.345], [11.122, 2.202, 8.33], [0.899, 7.016, 6.67], [9.358, 9.369, 8.546], [7.701, 3.365, 0.63], [3.939, 3.223, 6.338], [3.143, 7.842, 5.925], [8.799, 3.836, 5.864], [4.488, 8.285, 2.11], [5.331, 4.068, 0.203], [9.252, 1.509, 0.8], [5.627, 6.941, 5.906], [3.239, 4.274, 1.572], [7.979, 10.879, 1.689], [4.871, 1.644, 7.78], [6.332, 2.451, 2.243], [1.183, 3.987, 4.588], [4.358, 0.837, 2.144]], "O": [[0.243, 5.97, 7.3], [4.51, 5.742, 8.758], [6.959, 4.894, 8.065], [6.093, 9.9, 7.657], [4.385, 0.045, 1.055], [8.116, 2.151, 0.241], [8.752, 5.165, 6.087], [4.011, 2.778, 5.044], [2.399, 4.721, 8.305], [8.911, 6.592, 8.266], [7.886, 10.141, 2.803], [5.546, 1.455, 2.543], [6.023, 4.396, 10.4], [10.451, 2.109, 0.63], [3.791, 3.657, 2.652], [3.749, 2.265, 7.33], [4.955, 7.117, 2.677], [1.58, 10.609, 7.655], [7.234, 9.669, 5.255], [0.099, 7.878, 5.974], [6.854, 6.83, 9.851], [5.374, 9.972, 10.225], [2.848, 7.469, 4.555], [6.228, 3.31, 1.064], [9.569, 8.75, 4.276], [10.715, 5.423, 1.574], [1.441, 4.046, 5.914], [0.892, 9.187, 3.8], [8.551, 2.906, 6.85], [6.815, 7.019, 6.656], [1.6, 2.852, 3.915], [2.813, 9.266, 6.128], [2.245, 7.054, 6.798], [10.884, 1.903, 9.655], [8.33, 4.512, 0.801], [7.217, 1.773, 4.944], [11.106, 1.217, 7.4], [3.242, 8.795, 2.354], [9.094, 0.39, 1.528], [9.343, 6.506, 10.87], [5.751, 6.263, 4.691], [8.924, 3.416, 4.546], [0.63, 5.006, 3.876], [3.283, 1.129, 2.918], [4.063, 4.388, 0.456], [7.513, 2.749, 2.822], [7.979, 0.283, 6.977], [10.463, 10.148, 8.511], [0.056, 3.496, 8.01], [6.075, 2.095, 7.287], [7.002, 10.909, 0.737], [3.567, 9.637, 8.37], [1.315, 7.061, 2.409], [4.535, 7.565, 6.323], [10.896, 10.431, 5.832], [4.806, 0.661, 8.701], [8.637, 9.148, 7.399], [5.371, 8.924, 1.298], [10.475, 4.094, 10.583], [8.906, 8.761, 9.707], [7.161, 7.748, 3.475], [1.967, 4.714, 1.508], [4.156, 4.517, 6.717]], "Si": [[7.445, 10.035, 6.805], [7.885, 5.942, 7.206], [1.05, 4.586, 7.402], [2.083, 8.158, 3.345], [7.459, 1.735, 6.571], [9.772, 5.151, 0.314], [8.467, 7.195, 9.7], [6.039, 5.546, 9.225], [8.007, 9.039, 3.969], [0.038, 10.898, 7.329], [11.03, 9.067, 4.95], [0.834, 5.546, 2.352], [5.524, 10.291, 0.486], [4.954, 10.331, 8.718], [3.161, 2.563, 3.699]]}}, "run_times": ["melt and quench on the learned potential PET-MAD-S 1.6, 4 runs (100 atoms): 7,244 to 7,399 s each on 4 vCPUs (AMD EPYC).", "r²SCAN+rVV10 relaxation in VASP, 6 runs (97 to 100 atoms): 452 to 951 s each on 16 vCPUs (AMD EPYC, Intel Xeon).", "r²SCAN response to a field in VASP, 4 runs (97 to 100 atoms): 725 to 1,238 s each on 16 vCPUs (AMD EPYC, Intel Xeon).", "r²SCAN response to a field in VASP (again, by damped steps, as the Born charges had missed their sum rule), 3 runs (97 to 100 atoms): 1,096 to 2,250 s each on 16 vCPUs (AMD EPYC, Intel Xeon).", "r²SCAN+rVV10 force constants in VASP, 4 runs (97 to 100 atoms): 443 to 661 s each on 16 vCPUs (AMD EPYC, Intel Xeon).", "r²SCAN+rVV10 elastic constants in VASP, 5 runs (97 to 100 atoms): 650 to 1,153 s each on 16 vCPUs (AMD EPYC, Intel Xeon).", "HSE06 levels in VASP, 4 runs (97 to 100 atoms): 75 to 159 s each on 16 vCPUs (AMD EPYC, Intel Xeon).", "r²SCAN optical spectrum in VASP, 4 runs (97 to 100 atoms): 413 to 662 s each on 16 vCPUs (AMD EPYC, Intel Xeon).", "melt and quench on the learned potential PET-MAD-S 1.6 (with VASP's single points, to correct its pressure), 2 runs (97 atoms): 5,304 to 5,675 s each on 4 vCPUs (Intel Xeon).", "r²SCAN+rVV10 elastic constants in VASP, with no result: 656 s on 16 vCPUs (AMD EPYC)."]}